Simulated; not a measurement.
{"formula": "K2MnCl6", "space_group": "Fm-3m", "property": "magnetic ordering temperature, exchange couplings and magnons", "method": {"name": "r²SCAN+U (U = 1.7 eV on Mn) fit to collinear orders' energies, with a classical Monte Carlo", "program": "The DFT code and UppASD 6.0.2", "known_error": "On oxides and fluorides with a U it was mostly too low, and came within a quarter of the measured ordering temperature for 7 of 9 in our first test but only 1 of 11 in a second, where it gave 0.1 to 2 times the measured one, and it was far too high for a ferromagnetic iodide."}, "notes": ["The couplings are from the energies of collinear orders, with the relaxed crystal held. 8 runs were made, in cells of up to 36 atoms. The k-meshes have 12 to 36 points.", "The Curie–Weiss temperature is much rougher than an ordering temperature, and can have the wrong sign where couplings compete.", "A coupling's neighbours are the number of such pairs that an atom of its first site has, on average.", "With the same couplings, quantum spins S would have mean-field and Curie–Weiss temperatures (S + 1)/S times as large as these classical ones.", "With a U the couplings and magnons may still be too strong. Classical spins order too low, which can hide that in the temperature.", "The remaining notes are on the crystal's structure and ground state.", "In our tests on five chlorides and bromides, the gap in r²SCAN with a U was up to 1.5 eV too narrow.", "r²SCAN+U can choose the wrong magnetic order, or give one to a crystal that really has none."], "caution": "Some of these results are doubtful; see the notes after them.", "values": {"neel_temperature_K": null, "mean_field_temperature_K": 7.5, "curie_weiss_temperature_K": -22, "model_keeps_the_order": true, "magnon_bandwidth_meV": 2.6, "fastest_magnon_speed_km_per_s": 1.9, "mean_spins_with_what_they_induce_μB": {"Mn": 3.0}, "chief_couplings": [{"pair": "Mn–Mn", "distance_Å": 6.87, "neighbours": 12, "spins": "67% opposed", "J_meV": -0.48}]}, "measured": ["Measured: Curie-Weiss temperature -30 K (K2PtCl6 type, powder, fit 63 to 295 K, magnetic susceptibility).", "Measured: Curie-Weiss temperature -35 K (K2PtCl6 type, powder, magnetic susceptibility)."], "structure": {"cell": {"a": 9.711}, "sites": [["K", "8c", 0.25, 0.25, 0.25], ["Mn", "4a", 0, 0, 0], ["Cl", "24e", 0.2359, 0, 0]], "relaxed_in": "r²SCAN+U (U = 1.7 eV on Mn)", "starting_structure": "a measured one from the Crystallography Open Database"}, "ground_state": {"method": "r²SCAN+U", "program": "dft", "energy_above_hull_meV_per_atom": 0, "magnetic_order": "antiferromagnetic"}, "notes_on_the_results": {"notes": ["They are fitted to E = −Σ J e·e over pairs of unit vectors, so a positive J favours parallel spins. There is 1 coupling, out to 6.9 Å, which takes in those of longer bonds. The fit misses the energies by 0.09 meV per spin, where those energies span 3.8 meV per spin. So large a misfit could hide weak couplings that matter, so the results are rough.", "All of one atom's couplings add up to: Mn +1.93 meV. In such a sum each counts as positive where it favours this order. In the model, parallel spins lie 3.9 meV per spin above this order, with the structure held.", "In the model this order is stable against every small turn, so no spiral, canting or other order lies lower.", "In a classical Monte Carlo (UppASD) it orders at 2.5 K, against 7.5 K in mean field. In two directions or three the order has next to no stiffness against a slow twist, since its couplings are weak there, or cancel. The Monte Carlo's figure then rests on what little holds the order together, and on the shape of the sample that was simulated, so it isn't given as a value. Whether and where the real crystal orders would also depend on quantum fluctuations and on the anisotropy, which is left out.", "The magnons are from linear spin-wave theory without anisotropy. The long waves' speed in the slowest direction couldn't be settled."]}, "run_times": {"this_property": ["r²SCAN+U single point, 4 runs (18 atoms, spin-polarised): from 11 s (25 k-points) to 25 s (36 k-points) on 4 vCPUs (AMD EPYC), summing to 61 s.", "r²SCAN+U single point, 4 runs (36 atoms, spin-polarised): from 10 s to 15 s (both of those: 16 k-points) on 16 vCPUs (AMD EPYC), summing to 48 s.", "UppASD, classical Heisenberg Monte Carlo temperature scan with the model's ground state and spin waves (2 spins and 12 couplings per cell, supercells of some thousands of spins): 22 s on 16 vCPUs (AMD EPYC).", "Together these used 23 vCPU-minutes."]}}